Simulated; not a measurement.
{"title": "Zr dissolved in RhAl", "series": ["Guests in RhAl, on the Al site", "Guests in RhAl, on the Rh site", "Zr in intermetallic compounds, on a host atom's site"], "method": "Plane-wave PAW DFT in our DFT code, in a neutral periodic cell of the ideal crystal, of fixed size, at 0 K, with no zero-point energy or spin–orbit coupling. The learned potential PET-OMat-S 1.0 proposed starting structures, and gives none of the values. r²SCAN relaxed them with quicker settings: a 2×2×2 k-mesh, a smearing of 0.2 eV, coarser grids, larger cores for a host's late metals, and plane waves that fade out around 390 eV. r²SCAN's energies are single points at those structures, on a 8×8×8 mesh (interpolated from a coarser one) with that cutoff at 450 eV and a search for lower electronic and magnetic states, and are extrapolated from a smearing of 0.1 eV to none. PBEsol, RPBE and optB86b-vdW gave single points on the coarse mesh, with spin only where r²SCAN has moments and with those structures stretched to each one's own lattice, and take r²SCAN's correction for the mesh.", "definitions": "A solution energy is that of putting one guest atom in the crystal, and is positive where that costs energy. The guest comes from hexagonal close-packed Zr. A removed host atom goes to a reservoir at either of two limits. Each is where the host meets that pure element (face-centred cubic Rh; face-centred cubic Al) or, if that comes first, where the other element's vacancies cost nothing. Each method has its own limits, which are named as in r²SCAN. These are outer bounds, which ignore antisites, the host's other compounds and any that the guest would form. A relaxation volume is by how much the defect would swell a free crystal, from the cell's pressure. The strain energy is roughly what that swelling would take off the solution energy, and hasn't been taken off. A route's highest saddle includes the making of any vacancy, and so is its activation energy in equilibrium, along its easiest direction. Routes and sites that aren't listed aren't compared, and may be lower.", "known_errors": "These solution energies haven't been checked against measurements. In compounds, activation energies were on average 51% off the measured ones, and 9 of 10 were too high. That misses our mark for the values. In tests, a final mesh 1.6 times as dense moved 9 solution energies by 0.03 eV on average (0.9% of their size, and 0.06 eV at most). Cells of twice the size moved 15 solution energies by 0.05 eV on average (1.4% of their size, and 0.19 eV at most). VASP in our DFT code's place moved 9 solution energies by 0.01 eV on average (0.3% of their size, and 0.03 eV at most).", "doubts": ["Some of these results are doubtful; see the notes after them."], "host": {"name": "RhAl", "structure": "CsCl type", "space_group": "Pm-3m (221)", "r²SCAN lattice constants, Å": [2.979, 2.979, 2.979], "r²SCAN bulk modulus, GPa": 213, "supercell": "108 sites, at least 12.64 Å from their images", "formation energy, eV per atom": {"r²SCAN": -1.16, "PBEsol": -1.09, "RPBE": -1.06, "optB86b-vdW": -1.07}, "r²SCAN mean Bader charges, e": {"Rh": -2.15, "Al": 2.15}, "r²SCAN chemical potentials, in eV from the pure elements'": {"Rh-rich (where Al vacancies cost nothing)": {"Rh": -0.2, "Al": -2.13}, "Al-rich (where Rh vacancies cost nothing)": {"Rh": -1.98, "Al": -0.34}}}, "sites": {"on the Rh site": {"solution energy, eV": {"against pure Rh": {"r²SCAN": 3.44, "PBEsol": 3.19, "RPBE": 3.05, "optB86b-vdW": 3.11}, "Rh-rich (where Al vacancies cost nothing)": {"r²SCAN": 3.24, "PBEsol": 3.19, "RPBE": 2.81, "optB86b-vdW": 2.99}, "Al-rich (where Rh vacancies cost nothing)": {"r²SCAN": 1.46, "PBEsol": 1.26, "RPBE": 1.22, "optB86b-vdW": 1.26}}, "agreement": "r²SCAN, PBEsol, RPBE and optB86b-vdW put its value against pure Rh from 3.05 to 3.44 eV, a spread of 11% of r²SCAN's value.", "in r²SCAN": {"guest's nearest atoms' distances, Å": {"Al": [2.73, 2.73, 2.73, 2.73, 2.73, 2.73, 2.73, 2.73], "Rh": [2.96, 2.96, 2.96, 2.97, 2.98, 2.98]}, "guest's Bader charge, e": 1.04, "guest's Bader volume, Å³": 14.0, "guest's moment, μB": 0.0, "relaxation volume, Å³": 12.3, "those distances in the perfect crystal, Å": {"Al": [2.58, 2.58, 2.58, 2.58, 2.58, 2.58, 2.58, 2.58], "Rh": [2.98, 2.98, 2.98, 2.98, 2.98, 2.98]}, "guest's distance from the site, Å": 0.0, "largest move of a host atom, Å": 0.15, "strain energy of the fixed cell, eV": 0.07, "atoms around the guest (x y z from it, Å)": "Al 1.57 -1.57 -1.58; Al -1.57 -1.57 1.58; Al -1.57 -1.57 -1.58; Al 1.57 -1.57 1.58; Al -1.57 1.57 -1.58; Al -1.57 1.57 1.58; Al 1.57 1.57 -1.58; Al 1.57 1.57 1.58; Rh 0.00 -2.96 0.00; Rh -2.96 0.00 0.00; Rh 2.96 0.00 0.00; Rh 0.00 2.97 0.00; Rh 0.00 0.00 2.98; Rh 0.00 0.00 -2.98"}}, "on the Al site": {"solution energy, eV": {"against pure Al": {"r²SCAN": 1.08, "PBEsol": 0.98, "RPBE": 0.92, "optB86b-vdW": 0.91}, "Rh-rich (where Al vacancies cost nothing)": {"r²SCAN": -1.05, "PBEsol": -1.19, "RPBE": -0.97, "optB86b-vdW": -1.11}, "Al-rich (where Rh vacancies cost nothing)": {"r²SCAN": 0.73, "PBEsol": 0.74, "RPBE": 0.61, "optB86b-vdW": 0.62}}, "agreement": "r²SCAN, PBEsol, RPBE and optB86b-vdW put its value against pure Al from 0.91 to 1.08 eV, a spread of 16% of r²SCAN's value.", "in r²SCAN": {"guest's nearest atoms' distances, Å": {"Rh": [2.65, 2.65, 2.65, 2.65, 2.65, 2.65, 2.65, 2.65], "Al": [3.02, 3.02, 3.02, 3.02, 3.02, 3.02]}, "guest's Bader charge, e": 1.68, "guest's Bader volume, Å³": 11.2, "guest's moment, μB": 0.0, "relaxation volume, Å³": 10.0, "those distances in the perfect crystal, Å": {"Rh": [2.58, 2.58, 2.58, 2.58, 2.58, 2.58, 2.58, 2.58], "Al": [2.98, 2.98, 2.98, 2.98, 2.98, 2.98]}, "guest's distance from the site, Å": 0.0, "largest move of a host atom, Å": 0.07, "strain energy of the fixed cell, eV": 0.05, "atoms around the guest (x y z from it, Å)": "Rh -1.53 -1.53 1.53; Rh -1.53 -1.53 -1.53; Rh 1.53 -1.53 -1.53; Rh -1.53 1.53 1.53; Rh 1.53 -1.53 1.53; Rh -1.53 1.53 -1.53; Rh 1.53 1.53 -1.53; Rh 1.53 1.53 1.53; Al 0.00 0.00 3.02; Al 0.00 0.00 -3.02; Al 0.00 -3.02 0.00; Al -3.02 0.00 0.00; Al 3.02 0.00 0.00; Al 0.00 3.02 0.00"}}}, "compared": {"Rh-rich (where Al vacancies cost nothing)": {"lowest of these sites": {"r²SCAN": "Al site", "PBEsol": "Al site", "RPBE": "Al site", "optB86b-vdW": "Al site"}, "each route's highest saddle over the guest on its lowest site, or in a pair with a vacancy where that lies lower, eV": {"by Rh vacancies": {"r²SCAN": 9.73, "PBEsol": 9.86, "RPBE": 8.61, "optB86b-vdW": 9.24}, "by Al vacancies": {"r²SCAN": 2.4, "PBEsol": 2.39, "RPBE": 2.19, "optB86b-vdW": 2.31}}, "such a pair's depth under the lowest site, with its vacancy paid for and with no clusters, eV": {"on Al sites": {"r²SCAN": 0.14, "PBEsol": 0.09, "RPBE": 0.12, "optB86b-vdW": 0.13}}, "lowest of these routes": {"r²SCAN": "by Al vacancies", "PBEsol": "by Al vacancies", "RPBE": "by Al vacancies", "optB86b-vdW": "by Al vacancies"}}, "Al-rich (where Rh vacancies cost nothing)": {"lowest of these sites": {"r²SCAN": "Al site", "PBEsol": "Al site", "RPBE": "Al site", "optB86b-vdW": "Al site"}, "each route's highest saddle over the guest on its lowest site, eV": {"by Rh vacancies": {"r²SCAN": 4.24, "PBEsol": 3.96, "RPBE": 3.73, "optB86b-vdW": 3.92}, "by Al vacancies": {"r²SCAN": 4.04, "PBEsol": 4.23, "RPBE": 3.66, "optB86b-vdW": 3.91}}, "lowest of these routes": {"r²SCAN": "by Al vacancies", "PBEsol": "by Rh vacancies", "RPBE": "by Al vacancies", "optB86b-vdW": "by Al vacancies"}}}, "notes_on_the_results": {"doubts": ["In r²SCAN the guest and a vacancy on the Rh sites still attract by 0.27 eV when 5.16 Å apart. If that comes from the cell's size, that site's solution, binding and activation energies are off by up to as much.", "The route by Rh vacancies has doubts, which its own record lists."]}, "run_times": ["r²SCAN relaxation of the perfect supercell, in our DFT code (108 atoms): 87 s on 16 vCPUs (AMD EPYC).", "r²SCAN single points at the full cutoff, on the fine mesh with a search for lower electronic states, and on the coarse mesh, in our DFT code, 3 runs (108 atoms): 42 to 53 s each on one H100.", "single points in PBEsol, RPBE, optB86b-vdW, in our DFT code, 3 runs (108 atoms): 11 to 12 s each on one H100.", "relaxations of a reference crystal or molecule in each functional, in our DFT code, 8 runs (1 to 2 atoms): 5 to 16 s each on 8 vCPUs (AMD EPYC).", "a search for single sites' forms with the learned potential PET-OMat-S 1.0, which only proposes structures, 2 runs (108 atoms): 48 to 57 s each on 4 vCPUs (AMD EPYC).", "r²SCAN relaxations of one site, in our DFT code, 2 runs (108 atoms): 46 to 65 s each on 8 vCPUs (AMD EPYC 9755, Intel Xeon 6975P-C)."]}